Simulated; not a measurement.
{"formula": "CaZnOSe", "space_group": "Cmc2_1", "property": "Bader charges", "method": {"name": "r²SCAN, with Bader's analysis of the density", "program": "our DFT code", "known_error": "In our tests on over 100 crystals, our DFT code's and VASP's mean charges of an element differed by 0.01 e in the median, and by about 0.3 e at most, in perchlorates, where our DFT code's match a calculation with all the electrons."}, "notes": ["A Bader charge is not an oxidation state: in a salt it's usually smaller, and in an alloy it also counts how the atoms share the space.", "Our own script averages the atoms' charges, and gives any maximum of the density on a bond between two like atoms of a non-metal or metalloid to those atoms.", "The remaining notes are on the crystal's structure and ground state.", "The gap in r²SCAN is typically 20 to 30% too narrow, by our tests."], "values": {"mean_charges_e": {"Ca": 1.55, "Zn": 1.05, "O": -1.37, "Se": -1.24}, "mean_basin_volumes_Å3": {"Ca": 13.3, "Zn": 12.7, "O": 15.9, "Se": 34.1}}, "structure": {"cell": {"a": 3.873, "b": 13.333, "c": 5.888}, "sites": [["Ca", "4a", 0, 0.1541, 0], ["Zn", "4a", 0, 0.442, 0.1115], ["O", "4a", 0, 0.4338, 0.4462], ["Se", "4a", 0, 0.1639, 0.4966]], "relaxed_in": "r²SCAN", "starting_structure": "a calculated one from the Open Quantum Materials Database"}, "ground_state": {"method": "r²SCAN", "program": "our DFT code", "energy_above_hull_meV_per_atom": 36, "magnetic_order": "none"}, "run_times": {"this_property": ["Our DFT code, r²SCAN single point with Bader charges (8 atoms, 320 k-points): 24 s on 4 vCPUs (AMD EPYC)."]}}